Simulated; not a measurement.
{"formula": "ZrFe2", "space_group": "Fd-3m", "property": "the elastic constants, and the bulk, shear and Young's moduli", "method": {"name": "small strains, starting from the crystal as relaxed in vdW-DF2", "program": "VASP 6.6.1", "run_in": "vdW-DF2", "as_run": ["VASP strained the relaxed crystal, in vdW-DF2."], "in_general": "The cell is strained slightly along each independent direction, its atoms are relaxed, and the elastic constants are read from the stresses, in the ground state's own method and magnetic order. The moduli are Hill's means for a dense polycrystal at 0 K. They say how a perfect crystal gives at first, and nothing of when it yields or breaks. Our DFT code, VASP or ABINIT gives the forces and stresses, and our own scripts fit the constants to them. Outside our DFT code they also relax the atoms, and they correct VASP's stress for its cutoff."}, "notes": ["VASP strained the relaxed crystal, in vdW-DF2."], "structure": {"origin_choice": 2, "cell": {"a": 7.163}, "sites": [["Zr", "8a", 0.125, 0.125, 0.125], ["Fe", "16d", 0.5, 0.5, 0.5]], "relaxed_in": "vdW-DF2", "starting_structure": "a measured one from the Crystallography Open Database"}, "values": {"bulk_modulus_in_GPa": 134, "shear_modulus_in_GPa": 53, "Young's_modulus_in_GPa": 140}, "notes_on_the_results": {"notes": ["Elastic constants in GPa (atoms relaxed under strains of about 2%): C₁₁ = 186, C₁₂ = 109, C₄₄ = 65.2.", "A polycrystal, by Hill's mean: bulk modulus 134 GPa, shear modulus 52.9 GPa, Young's modulus 140 GPa, Poisson's ratio 0.33."]}, "run_times": {"this_calculation": ["The learned potential PET-OMat, finite-difference Hessian to precondition DFT's relaxation, 3 runs (6 atoms): 1 to 8 s each on 4 vCPUs (Intel Xeon), summing to 17 s.", "VASP, vdW-DF2 relaxation in a fixed cell for the elastic constants, 3 runs (6 atoms, 14×14×14 k-mesh, spin-polarised): from 4.5 min (1 step) to 31 min (3 steps) on 16 vCPUs, summing to 53 min.", "Together these used 14 vCPU-hours."]}}